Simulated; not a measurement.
{"formula": "MnGa2S4", "space_group": "P-42m", "property": "magnetocrystalline anisotropy and orbital moments", "method": {"name": "r²SCAN with spin–orbit coupling, in the projected form, by second variation", "program": "dft", "known_error": "On insulators with first-row d³ or high-spin d⁵ ions in our tests, it missed the measured anisotropy by up to 0.35 meV per magnetic atom. On eight of those in the DFT code, second variation missed by up to 0.13 meV, which was half of that crystal's measured value, and gave the wrong sign for one with a tiny anisotropy. r²SCAN has no unique form for spins that can tilt. On 60 random magnets with small cells, in the DFT code but with older PAW data and coarser k-meshes, the spin–orbit part in its multicollinear form, which we trust less, differed from the projected form's by a median of 21%, and had the other sign for 6. In the projected form, second variation came within 10% of self-consistent runs for 56 of the 58 of those that had both."}, "notes": ["In the calculated order, spins are opposed in all of the Mn–Mn pairs at 5.19 Å and in none at 5.63 Å. The real crystal's pattern can be another.", "The anisotropy is for 0 K, and includes the dipolar energy. We haven't tested the orbital moments against measurements.", "The remaining notes are on the crystal's structure and ground state.", "r²SCAN can choose the wrong magnetic order, or give one to a crystal that really has none."], "caution": "Some of these results are doubtful; see the notes after them.", "structure": {"cell": {"a": 5.189, "c": 5.627}, "sites": [["Mn", "1a", 0, 0, 0], ["Ga", "2f", 0.5, 0, 0.5], ["S", "4n", 0.2627, 0.2627, 0.2559]], "relaxed_in": "r²SCAN", "starting_structure": "a calculated one from the Alexandria database"}, "values": {"anisotropy_constant_MJ_per_m3": -0.02, "anisotropy_energy_meV_per_magnetic_atom": -0.019, "easy_plane_at_right_angles_to": "c", "direction_is_clear_of_the_known_error": false, "orbital_moments_μB": {"spins along c": {"Mn": 0.003}, "spins along a": {"Mn": 0.006}}}, "ground_state": {"method": "r²SCAN", "program": "dft", "energy_above_hull_meV_per_atom": 10, "magnetic_order": "antiferromagnetic"}, "notes_on_the_results": {"notes": ["Spin–orbit coupling is added to the collinear state by second variation. In r²SCAN the spin moments within atomic spheres are Mn ±4.18 μB. Without spin–orbit coupling, and on a rough k-mesh, the gap is about 1.8 eV.", "The spins come out lying in the plane at right angles to c. Along c they cost 0.0186 meV per magnetic atom more, so K = −0.0197 MJ/m³, to within about 0.0003 from the k-points and their smearing. K is less than semilocal functionals usually miss by in an insulator, so which direction is easier isn't settled.", "In meV per magnetic atom, the energy along a less that along c is made of −0.048 from spin–orbit coupling in second variation and +0.029 from the dipolar fields between the atoms (without a sample's shape). Half the change in each element's spin–orbit energy is Mn −0.023, Ga −0.007, S −0.017. That splits what two elements cause together equally between them, and would add up to the first part if second order were exact.", "Orbital moments are means over a site's atoms, projected on orthogonalised (Löwdin) atomic orbitals, in second variation, and positive where parallel to the atom's spin.", "The dipolar part is summed over the spin density of the run without spin–orbit coupling. It leaves out each atom's field on itself, taking an atom to be all the points that lie nearest to it. With touching spheres as the atoms, it would be +0.026 meV per magnetic atom, in place of +0.029.", "In its projected form, r²SCAN sees the spin density only along the direction that is being tested, so a tilt of the spins away from that direction has no exchange field.", "The finest k-mesh has 288 points, with a smearing of 0.05 eV. The directions are compared by their free energies at that smearing. The PAW data and the cutoff, of 528 eV, are the defaults of the DFT code.", "The remaining notes are on the crystal's structure and ground state.", "The crystal lies 10 meV per atom above another structure of this formula, one from the Materials Project in space group I-4.", "Without a U, the gap in r²SCAN of a compound with moments on an open d shell can be several times too narrow."]}, "run_times": {"this_property": ["r²SCAN single point (14 atoms, 36 k-points, spin-polarised): 10 s on 4 vCPUs (Intel Xeon).", "NumPy and SciPy, dipolar sum over the spin density: 7 s on 4 vCPUs (Intel Xeon).", "r²SCAN single point with force-theorem magnetic anisotropy, continued from the converged state (14 atoms, 36 k-points, 288-point k-mesh for the non-self-consistent bands, spin-polarised): 1.8 min on 4 vCPUs (Intel Xeon).", "Together these used 8.3 vCPU-minutes."]}}